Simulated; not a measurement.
{"formula": "ScFe6In6", "space_group": "Immm", "property": "magnetic ground state among collinear orders", "method": {"name": "r²SCAN", "program": "dft", "known_error": "On metals of V to Ni other than oxides and halides in our tests, it told rightly whether a magnet has a net moment or is an antiferromagnet in 82 of 96, made strong magnets' net moments 14% too large on average, and gave moments to 13 of 22 that have no magnetic order. Its competing phases and elements may have used any of our builds. Put on one zero, their energies agreed within 0.13 meV per atom in nine of ten, but about one magnetic run in fifty ended in another state."}, "notes": ["The moments are spins alone, and a site's is that within a sphere whose radius is about 0.4 of its atom's shortest bond.", "A label such as Fe1 counts that element's sites, in the structure's order.", "Moments that are too large can reverse the polarisation's sign, as they do in iron.", "r²SCAN puts the magnetic metals Cr, Fe and Co too low in energy beside many of their compounds, so one that has been made can seem unstable, most of all where that element is among its competing phases.", "In our tests r²SCAN made most magnetic metals' net moments too large, a few by over half. A weak moment can be several times too large, and even a large one may not be real."], "caution": "Some of these results are doubtful; see the notes after them.", "values": {"magnetic_order": "ferromagnetic", "kind_of_order_is_decided_in_this_method": true, "net_moment_μB_per_formula_unit": 14.81, "magnetisation_T": 0.77, "site_moments_μB": {"Sc": -0.26, "Fe1": 2.77, "Fe2": 2.77, "In1": -0.07, "In2": -0.07, "In3": -0.07}, "spin_polarisation_at_fermi_level_percent": -37, "list_of_orders": [{"order": "parallel spins", "energy_meV_per_magnetic_atom": 0}, {"order": "spins opposed in none of the Fe1–Fe2 pairs at 2.64 Å and half of the Fe1–Fe1 pairs at 4.49 Å", "energy_meV_per_magnetic_atom": 12.0}, {"order": "spins opposed in none of the Fe1–Fe2 pairs at 2.64 Å and all of the Fe1–Fe1 pairs at 4.49 Å", "energy_meV_per_magnetic_atom": 29}, {"order": "spins opposed in all of the Fe1–Fe2 pairs at 2.64 Å and all of the Fe1–Fe1 pairs at 4.49 Å", "energy_meV_per_magnetic_atom": 288}]}, "structure": {"cell": {"a": 5.28, "b": 9.117, "c": 9.284}, "sites": [["Sc", "2a", 0, 0, 0], ["Fe", "4j", 0.5, 0, 0.2424], ["Fe", "8k", 0.25, 0.25, 0.25], ["In", "4g", 0, 0.3384, 0], ["In", "4h", 0, 0.3264, 0.5], ["In", "4i", 0, 0, 0.3218]], "relaxed_in": "r²SCAN", "starting_structure": "a guess, made by putting other elements into another crystal's structure, and relaxing or resizing it with learned potentials"}, "ground_state": {"method": "r²SCAN", "program": "dft", "energy_above_hull_meV_per_atom": 87}, "notes_on_the_results": {"notes": ["By their coarse meshes of k-points, the list's energies can be several meV off.", "The polarisation is averaged over about 0.1 eV, and is negative since it favours the minority spin.", "The opposed moments on Sc are too small to count in the order's name, and over 0.5 μB they would make it ferrimagnetic.", "This is the lowest state found from 14 collinear starts. The list's distances and energies, per Fe, are from rougher runs with fewer k-points, on the structure relaxed from parallel spins. With the two compared states relaxed and with the full k-points, the best other state of short period (spins opposed in none of the Fe1–Fe2 pairs at 2.64 Å and all of Fe1–Fe1 at 4.49 Å) lies 23 meV per Fe higher. An order that turns over less often, as with two layers up and two down, or unevenly, as with one spin in four, lies closer to parallel spins, at +8.5 meV per Fe with the full k-points, but isn't counted as the best other state. The list leaves out further states, from +124 up."]}}